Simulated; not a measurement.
{"formula": "Mn2Te3", "space_group": "C2/m", "property": "band gap", "method": {"name": "HSE06, without phonons or spin–orbit coupling", "program": "dft", "known_error": "In our tests HSE06 left no gap in two magnets that are measured to have one of about 1 eV or more."}, "notes": ["The calculation keeps the crystal's symmetry, so it could miss a gap that needs orbitals or charges to order, or atoms to pair.", "The remaining notes are on the crystal's structure and ground state.", "r²SCAN+rVV10 can give a metal moments that are too large, or that the real one lacks, and can choose the wrong order.", "r²SCAN's large moments on Mn made several metals' volumes over 5% too large in our tests."], "values": {"band_gap_eV": 0.0}, "structure": {"cell": {"a": 6.841, "b": 11.9, "c": 6.913, "beta": 110.25}, "sites": [["Mn", "2a", 0, 0, 0], ["Mn", "2d", 0, 0.5, 0.5], ["Mn", "4g", 0, 0.341, 0], ["Te", "4i", 0.2492, 0, 0.74], ["Te", "8j", 0.2488, 0.3358, 0.7617]], "relaxed_in": "r²SCAN+rVV10", "starting_structure": "a calculated one from the Alexandria database"}, "ground_state": {"method": "r²SCAN+rVV10", "program": "dft", "energy_above_hull_meV_per_atom": 13, "band_gap_eV": 0.0, "band_gap_with_spin_orbit_eV": 0.0, "magnetic_order": "ferromagnetic"}, "notes_on_the_results": {"notes": ["It isn't counted as a half-metal in HSE06: the minority spin has a gap of 1.14 eV, but the Fermi level lies at or beyond its lower edge."]}, "run_times": {"this_property": ["HSE06 single point with band energies (10 atoms, 4×4×4 k-mesh, bands at 8 k-points, spin-polarised): 63 s on 16 vCPUs (AMD EPYC).", "HSE06 single point with band energies (10 atoms, 4×4×4 k-mesh, bands at 8 k-points, spin-polarised): 37 s on 32 vCPUs (AMD EPYC).", "PBEsol+U single point, 2 runs (10 atoms, 12 k-points, spin-polarised): 12 to 15 s each on 4 vCPUs (Intel Xeon).", "PBEsol+U search for the lowest filling of the orbitals (10 atoms, 12 k-points, spin-polarised, light settings): 24 s on 4 vCPUs (Intel Xeon).", "Together these used 40 vCPU-minutes."]}}